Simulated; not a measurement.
{"formula": "B4C", "space_group": "Cm", "property": "the elastic constants, and the bulk, shear and Young's moduli", "method": {"name": "small strains, starting from the crystal as relaxed in BEEF-vdW", "program": "VASP 6.6.1", "run_in": "BEEF-vdW", "as_run": ["VASP strained the relaxed crystal, in BEEF-vdW."], "by_quantity": ["elastic constant C₁₁, elastic constant C₁₂, elastic constant C₁₃, elastic constant C₃₃, elastic constant C₄₄, elastic constant C₆₆: BEEF-vdW; in the model cell's axes, which needn't be the real crystal's"], "in_general": "The cell is strained slightly along each independent direction, its atoms are relaxed, and the elastic constants are read from the stresses, in the ground state's own method and magnetic order. The moduli are Hill's means for a dense polycrystal at 0 K. They say how a perfect crystal gives at first, and nothing of when it yields or breaks. Our DFT code, VASP or ABINIT gives the forces and stresses, and our own scripts fit the constants to them. Outside our DFT code they also relax the atoms, and they correct VASP's stress for its cutoff.", "caveats": ["Real boron carbide has mostly B₁₁C icosahedra and C–B–C chains, and is rhombohedral because the C takes different places in different icosahedra. In this ordered monoclinic model it always takes the same."]}, "notes": ["VASP strained the relaxed crystal, in BEEF-vdW."], "structure": {"cell": {"a": 8.778, "b": 5.609, "c": 5.06, "beta": 118.84}, "sites": [["B", "2a", 0, 0, 0], ["B", "2a", 0.1852, 0, 0.657], ["B", "2a", 0.3835, 0, 0.6315], ["B", "2a", 0.694, 0, 0.8089], ["B", "4b", 0.0246, 0.1626, 0.3241], ["B", "4b", 0.1326, 0.2568, 0.1188], ["B", "4b", 0.251, 0.2543, 0.5142], ["B", "4b", 0.3569, 0.1611, 0.3043], ["C", "2a", 0.1965, 0, 0.994], ["C", "2a", 0.5729, 0, 0.9236], ["C", "2a", 0.8175, 0, 0.701]], "relaxed_in": "BEEF-vdW", "starting_structure": "a calculated one from the Materials Project"}, "values": {"bulk_modulus_in_GPa": 237, "shear_modulus_in_GPa": 202, "Young's_modulus_in_GPa": 472}, "notes_on_the_results": {"notes": ["Elastic constants in GPa (atoms relaxed under strains of about 1%, x along a and y in the plane of a and b): C₁₁ = 501, C₁₂ = 94.9, C₁₃ = 90.2, C₂₂ = 544, C₂₃ = 84.9, C₃₃ = 550, C₄₄ = 206, C₅₅ = 195, C₆₆ = 187, C₁₅ = −32.8, C₂₅ = 46.5, C₃₅ = 35.1, C₄₆ = 34.5.", "A polycrystal, by Hill's mean: bulk modulus 237 GPa, shear modulus 202 GPa, Young's modulus 472 GPa, Poisson's ratio 0.17."]}, "run_times": {"this_calculation": ["The learned potential PET-OMat, finite-difference Hessian to precondition DFT's relaxation, 9 runs (15 atoms): 9 to 14 s each on 4 vCPUs (AMD EPYC), summing to 1.8 min.", "VASP, BEEF-vdW relaxation in a fixed cell for the elastic constants, 9 runs (15 atoms, 180 k-points): from 64 s (2 steps) to 3.0 min (4 steps) on 32 vCPUs, summing to 17 min.", "Together these used 9.3 vCPU-hours."]}}